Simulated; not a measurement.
{"formula": "BaSrZnN2", "space_group": "I4mm", "property": "infrared spectrum", "method": {"name": "r²SCAN, from the harmonic vibrations at Γ and the Born charges", "program": "dft", "known_error": "In our tests of r²SCAN on 200 measured infrared and Raman lines of 41 crystals, half of the frequencies were within 1.6% and nine in ten within 7%, soft ones worst, but no intensity was compared with a measurement."}, "notes": ["By symmetry, the optical modes are 4A1 + 4E, seen in both Raman and infrared spectra.", "Only a few kinds of bond are examined in naming a mode's motion, so it may also stretch others.", "The lines are at their harmonic, transverse frequencies. Stability away from Γ wasn't calculated. Intensities are areas, averaged over directions and for a mole of the formula as it's written. A relative one has the largest as 100. Brackets give the direction of the field that is absorbed. Only the main shares of the kinetic energy are given."], "caution": "Some of these results are doubtful; see the notes after them.", "structure": {"cell": {"a": 4.03, "c": 12.841}, "sites": [["Ba", "2a", 0, 0, 0], ["Sr", "2a", 0, 0, 0.3144], ["Zn", "2a", 0, 0, 0.6547], ["N", "2a", 0, 0, 0.5131], ["N", "2a", 0, 0, 0.7963]], "relaxed_in": "r²SCAN", "starting_structure": "a calculated one from the Open Quantum Materials Database"}, "values": {"infrared_active_lines": 8, "strongest_line_cm-1": 235, "its_intensity_km_per_mol": 1220, "total_intensity_km_per_mol": 4539, "highest_polar_longitudinal_frequency_cm-1": 761, "lines": [{"frequency_cm-1": 90, "symmetry": "E (⊥ c)", "relative_intensity": 42, "raman_active": true, "kinetic_energy": "N 36%, Sr 33%, Zn 30%"}, {"frequency_cm-1": 95, "symmetry": "E (⊥ c)", "relative_intensity": 1, "raman_active": true, "kinetic_energy": "Ba 46%, Sr 39%"}, {"frequency_cm-1": 145, "symmetry": "A1 (∥ c)", "relative_intensity": 0, "raman_active": true, "kinetic_energy": "Ba 51%, Sr 45%"}, {"frequency_cm-1": 149, "symmetry": "E (⊥ c)", "relative_intensity": 6, "raman_active": true, "kinetic_energy": "N 65%, Zn 25%", "motion": "turns ZnN₂ groups"}, {"frequency_cm-1": 177, "symmetry": "A1 (∥ c)", "relative_intensity": 41, "raman_active": true, "kinetic_energy": "Zn 47%, Sr 28%, N 19%", "motion": "shifts ZnN₂ groups"}, {"frequency_cm-1": 235, "symmetry": "E (⊥ c)", "relative_intensity": 100, "raman_active": true, "kinetic_energy": "N 79%, Zn 21%", "motion": "bends ZnN₂ groups"}, {"frequency_cm-1": 649, "symmetry": "A1 (∥ c)", "relative_intensity": 87, "raman_active": true, "kinetic_energy": "N 84%, Zn 16%", "motion": "stretches Zn–N"}, {"frequency_cm-1": 668, "symmetry": "A1 (∥ c)", "relative_intensity": 93, "raman_active": true, "kinetic_energy": "N 87%", "motion": "stretches Zn–N"}]}, "ground_state": {"method": "r²SCAN", "program": "dft", "energy_above_hull_meV_per_atom": 33, "magnetic_order": "none"}, "notes_on_the_results": {"notes": ["The second strongest line, at 668 cm⁻¹, is 93% as strong as the strongest, so a small error could make them change places.", "The Born charges, as means over directions and each element's atoms, are 2.78 for Ba, 2.58 for Sr, 0.62 for Zn and −2.99 for N. A line's dipole needn't follow from the mean Born charges, since their principal values run from −0.28 to 2.41 for Zn and from −4.36 to −2.16 for N.", "The remaining notes are on the crystal's structure and ground state.", "At its size, the gap in r²SCAN is typically 20 to 40% too narrow, by our tests, and can be under half the real one."]}, "run_times": {"this_property": ["r²SCAN DFPT Γ-point phonons, permittivity and Born charges with their ground state (5 atoms, 243 k-points, further k-points of its own for the field's response): 18 s on 16 vCPUs (Intel Xeon)."]}}